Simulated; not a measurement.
{"formula": "BaCaAu2", "space_group": "P6_3/mmc", "property": "electric field gradients and quadrupole couplings", "method": {"name": "r²SCAN", "program": "dft", "known_error": "These runs use's own PAW data, which differ from the ground state's."}, "notes": ["The gradients are for atoms at rest. Vzz is the tensor's principal value of largest size. A coupling is the size of eQVzz/h, for the isotope's tabulated quadrupole moment Q (Stone, IAEA, INDC(NDS)-0833, 2021).", "Spin–orbit coupling is left out, which can move the gradients at and beside Au. In our tests it moved some heavy elements' by next to nothing, and Bi's in Bi₂Se₃ by over half."], "caution": "Some of these results are doubtful; see the notes after them.", "structure": {"cell": {"a": 5.04, "c": 10.969}, "sites": [["Ba", "2c", "1/3", "2/3", 0.25], ["Ca", "2a", 0, 0, 0], ["Au", "4f", "1/3", "2/3", 0.5643]], "relaxed_in": "r²SCAN", "starting_structure": "a calculated one from the Alexandria database"}, "values": {"sites": {"Ba": {"Vzz_1e21_V_per_m2": -5.72, "asymmetry": 0.0, "isotope": "137Ba", "quadrupole_coupling_size_MHz": 32.6, "highest_NQR_line_MHz": 16.3}, "Ca": {"Vzz_1e21_V_per_m2": 4.29, "asymmetry": 0.0, "isotope": "43Ca", "quadrupole_coupling_size_MHz": 4.23, "highest_NQR_line_MHz": 0.907}, "Au": {"Vzz_1e21_V_per_m2": 5.99, "asymmetry": 0.0, "Vzz_axis": "along c", "isotope": "197Au", "quadrupole_coupling_size_MHz": 79.3, "highest_NQR_line_MHz": 39.6}}}, "ground_state": {"method": "r²SCAN", "program": "dft", "energy_above_hull_meV_per_atom": 77, "magnetic_order": "none"}, "notes_on_the_results": {"notes": ["By Löwdin's projections in the DFT code, Au's d orbitals hold 9.72 electrons, and dxy + dx²−y² − (dxz + dyz)/2 − dz² is −0.02, with z along the axis of Vzz. These counts move charge from anions to cations, so they compare only between sites with like neighbours, and to about 0.03 electron. A positive imbalance makes Vzz more positive, but uneven p orbitals, which aren't counted, often outweigh it.", "The gradient at Au is less sure than the known error says. Those of linear gold(I) were 11 to 38% too small, and those of square-planar gold(III) up to 1.9 mm/s off, most of all where the measured one is near zero.", "At Ba and Ca, a coarser mesh of k-points may change the gradient by up to a quarter, or by 0.04 × 10²¹ V/m² where it is small."]}, "run_times": {"this_property": ["r²SCAN single point with electric field gradients (8 atoms, 2,048 k-points): 40 s on 4 vCPUs (Intel Xeon).", "r²SCAN single point with electric field gradients on a coarser k-mesh as a check (8 atoms, 1,014 k-points): 56 s on 4 vCPUs (Intel Xeon).", "r²SCAN single point (8 atoms, 500 k-points): 39 s on 4 vCPUs (Intel Xeon).", "Together these used 9.0 vCPU-minutes."]}}